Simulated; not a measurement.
{"formula": "CsGdCdSe3", "space_group": "Cmcm", "property": "the gap in a hybrid made for molecules, with unscreened exchange at long range", "method": {"name": "a long-range corrected hybrid, starting from the crystal as relaxed in r²SCAN+rVV10", "program": "dft", "settings": {"hybrid": "LC-wPBE"}, "run_in": "LC-ωPBE", "as_run": ["The DFT code calculated the crystal as relaxed in r²SCAN+rVV10, with no atom moved and in its magnetic order, in LC-ωPBE, which has no exact exchange at short range and 100% at long range, on PBE."], "in_general": "CAM-B3LYP (Yanai et al., 2004) and LC-ωPBE (Vydrov and Scuseria, 2006) lack a crystal's screening. Spin–orbit coupling and zero-point motion are left out. Allowing for those, in our tests CAM-B3LYP's gaps were 1 to 3 eV too wide in semiconductors and main-group oxides, and LC-ωPBE's 4 to 5, reaching 5 and 7 with partly filled d shells. CAM-B3LYP was within about 1 eV in alkali halides and alkaline-earth fluorides. The DFT code gives the levels and the moments. Our own scripts find the band edges, taking levels between the k-mesh's points from a like hybrid of shorter range."}, "notes": ["The DFT code calculated the crystal as relaxed in r²SCAN+rVV10, with no atom moved and in its magnetic order, in LC-ωPBE, which has no exact exchange at short range and 100% at long range, on PBE."], "structure": {"cell": {"a": 4.281, "b": 15.797, "c": 11.156}, "sites": [["Cs", "4c", 0, 0.2571, 0.25], ["Gd", "4a", 0, 0, 0], ["Cd", "4c", 0, 0.5423, 0.25], ["Se", "4c", 0, 0.9403, 0.25], ["Se", "8f", 0, 0.3782, 0.5463]], "relaxed_in": "r²SCAN+rVV10", "starting_structure": "a measured one from the Crystallography Open Database"}, "values": {"band_gap_by_LC-ωPBE_in_eV": 7.75}, "notes_on_the_results": {"notes": ["Band gap (LC-ωPBE): 7.75 eV, direct. That is in the zone of the magnetic cell, which is twice as large as the crystal's primitive cell and folds its bands. r²SCAN+rVV10's own gap is 2.55 eV, and its least direct gap is 2.57 eV.", "Moments in LC-ωPBE: Gd 6.98 (6.99 before) μB, with a net moment of 0.00 μB per formula unit."]}, "run_times": {"this_calculation": ["LC-ωPBE single point (24 atoms, 12 k-points, spin-polarised): 8.9 min on 32 vCPUs (Intel Xeon).", "The DFT code, double-range-separated hybrid single point with band energies (24 atoms, 12 k-points, bands at 6 k-points, spin-polarised): 12 min on 32 vCPUs (AMD EPYC).", "Together these used 11 vCPU-hours."]}}